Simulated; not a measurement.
{"formula": "Li2Ti2RhIrGa2", "space_group": "P-4m2", "property": "electric field gradients and quadrupole couplings", "method": {"name": "r²SCAN", "program": "dft", "known_error": "These runs use the DFT code's usual PAW data, as the ground state did."}, "notes": ["The gradients are for atoms at rest. Vzz is the tensor's principal value of largest size. A coupling is the size of eQVzz/h, for the isotope's tabulated quadrupole moment Q (Stone, IAEA, INDC(NDS)-0833, 2021). A site's number counts its element's sites in the structure's order.", "Spin–orbit coupling is left out, which can move the gradients at and beside Ir. In our tests it moved some heavy elements' by next to nothing, and Bi's in Bi₂Se₃ by over half.", "The gradients are those of the magnetic state, whose order, uneven filling of the orbitals or slight distortion can give a site a gradient or an asymmetry that the structure's symmetry forbids. Where it makes a site's atoms differ, the largest is given. An NQR line leaves out the hyperfine field of that order, which would split it.", "The remaining notes are on the crystal's structure and ground state.", "r²SCAN can give a metal moments that are too large, or that the real one lacks, and can choose the wrong order."], "caution": "Some of these results are doubtful; see the notes after them.", "values": {"sites": {"Li1": {"Vzz_1e21_V_per_m2": 0.0}, "Li2": {"Vzz_1e21_V_per_m2": 0.0}, "Ti": {"Vzz_1e21_V_per_m2": -0.92, "asymmetry": 0.98, "isotope": "49Ti", "quadrupole_coupling_size_MHz": 5.5, "highest_NQR_line_MHz": 1.06}, "Rh": {"Vzz_1e21_V_per_m2": 0.19, "asymmetry": 0.0}, "Ir": {"Vzz_1e21_V_per_m2": -0.21, "asymmetry": 0.0, "Vzz_axis": "along c", "isotope": "191Ir", "quadrupole_coupling_size_MHz": 4.13, "highest_NQR_line_MHz": 2.07}, "Ga": {"Vzz_1e21_V_per_m2": 0.74, "asymmetry": 0.91, "isotope": "69Ga", "quadrupole_coupling_size_MHz": 3.06, "highest_NQR_line_MHz": 1.73}}}, "structure": {"cell": {"a": 4.287, "c": 6.07}, "sites": [["Li", "1a", 0, 0, 0], ["Li", "1c", 0.5, 0.5, 0.5], ["Ti", "2g", 0, 0.5, 0.2509], ["Rh", "1b", 0.5, 0.5, 0], ["Ir", "1d", 0, 0, 0.5], ["Ga", "2g", 0, 0.5, 0.7507]], "relaxed_in": "r²SCAN", "starting_structure": "a calculated one from the Open Quantum Materials Database"}, "ground_state": {"method": "r²SCAN", "program": "dft", "energy_above_hull_meV_per_atom": 0, "magnetic_order": "ferromagnetic"}, "notes_on_the_results": {"notes": ["At Ir, a coarser mesh of k-points changes the gradient by 8%.", "By Löwdin's projections in the DFT code, Ir's d orbitals hold 8.05 electrons, and dxy + dx²−y² − (dxz + dyz)/2 − dz² is −0.02, with z along the axis of Vzz. These counts move charge from anions to cations, so they compare only between sites with like neighbours, and to about 0.03 electron. A positive imbalance makes Vzz more positive, but uneven p orbitals, which aren't counted, often outweigh it.", "At Li1 and Li2, Vzz is under 0.005 in size, and is counted as zero.", "The gradient at Ir is less sure than the known error says.", "At Ti, Rh and Ga, a coarser mesh of k-points may change the gradient by up to a quarter, or by 0.04 × 10²¹ V/m² where it is small.", "Where the asymmetry is near 1, Vzz's sign and axis say little."]}, "run_times": {"this_property": ["r²SCAN single point with electric field gradients (8 atoms, 3,528 k-points, spin-polarised): 7.0 min on 4 vCPUs (Intel Xeon).", "r²SCAN single point with electric field gradients on a coarser k-mesh as a check (8 atoms, 1,694 k-points, spin-polarised): 3.3 min on 4 vCPUs (Intel Xeon).", "r²SCAN single point (8 atoms, 768 k-points, spin-polarised): 89 s on 4 vCPUs (Intel Xeon).", "Together these used 47 vCPU-minutes."]}}